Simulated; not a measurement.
{"formula": "CrVSe3", "space_group": "P2_1/m", "property": "effective masses", "method": {"name": "r²SCAN without spin–orbit coupling or phonons, as the bare bands' conductivity masses, averaged over each edge's carriers at 300 K", "program": "The DFT code and BoltzTraP2 26.3.1", "known_error": "We have no test on magnets, whose masses depend strongly on the functional."}, "notes": ["A carrier's mass is the harmonic mean over directions.", "The distance to the next band is the least at one k-point, among the states within 0.1 eV of the edge.", "The moments are held in their order, which a real crystal may have lost at 300 K. Another order, even of nearly the same energy, can halve or double a heavy mass.", "The remaining notes are on the crystal's structure and ground state.", "r²SCAN can choose the wrong magnetic order, or give one to a crystal that really has none."], "caution": "Some of these results are doubtful; see the notes after them.", "values": {"electron_mass_mₑ": 1.8, "electron_masses_by_direction_mₑ": {"at 2° from [10−1]": 0.93, "along b": 2.2, "at 21° from [101]": 7.2}, "electron_density_of_states_mass_mₑ": 3.4, "effective_density_of_conduction_states_at_300_K_per_cm3": 1.6e+20, "distance_to_the_next_conduction_band_of_its_spin_eV": 0.05, "hole_mass_mₑ": 1.6, "hole_masses_by_direction_mₑ": {"along b": 1.4, "at 7° from a": 1.6, "at 7° from the normal to the ab plane": 1.9}, "hole_density_of_states_mass_mₑ": 1.3, "effective_density_of_valence_states_at_300_K_per_cm3": 3.7e+19, "distance_to_the_next_valence_band_of_its_spin_eV": 0.29}, "structure": {"cell": {"a": 6.422, "b": 3.653, "c": 8.931, "beta": 104.84}, "sites": [["Cr", "2e", 0.2342, 0.25, 0.4903], ["V", "2e", 0.3846, 0.25, 0.8588], ["Se", "2e", 0.5325, 0.25, 0.3399], ["Se", "2e", 0.7563, 0.25, 1.0027], ["Se", "2e", 0.9845, 0.25, 0.6647]], "relaxed_in": "r²SCAN", "starting_structure": "a calculated one from the Alexandria database"}, "ground_state": {"method": "r²SCAN", "program": "dft", "energy_above_hull_meV_per_atom": 17, "magnetic_order": "antiferromagnetic"}, "notes_on_the_results": {"notes": ["The gap of these bands, 0.43 eV, is well under HSE06's, 0.94, but HSE06 can overstate the gaps of such compounds, so either may be the nearer.", "The real crystal may be a metal, without these band edges.", "The magnetic cell is twice as large as the crystal's primitive cell. That folds the bands, so the next band can be the same one, brought from another wavevector.", "The remaining notes are on the crystal's structure and ground state.", "Without a U, the gap in r²SCAN of a compound with moments on an open d shell can be several times too narrow."]}, "run_times": {"this_property": ["r²SCAN single point with band energies, 7 runs (20 atoms, 216 k-points, spin-polarised): from 58 s (bands at 1 k-point) to 3.0 min (bands at 320 k-points) on 16 vCPUs (AMD EPYC), summing to 14 min.", "BoltzTraP2, band interpolation and Boltzmann transport (20 atoms, 14 bands, 546 irreducible k-points): 18 s on 4 vCPUs (AMD EPYC).", "Together these used 3.7 vCPU-hours."]}}